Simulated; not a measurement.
{"formula": "Sr2CaBN3", "space_group": "P4/mmm", "property": "point defect", "of": {"defect": "La on Ca's site"}, "method": {"name": "r²SCAN supercell at one k-point, searched from several starting structures in PBEsol, corrected for its size, and set against HSE06's band edges", "program": "VASP 6.6.1, with our DFT code for the band edges and the permittivity, and pydefect 0.10.1 for the correction"}, "notes": ["Charges from +1 to −3 were calculated, in a supercell of 56 atoms whose images lie 10.5 Å apart. There, at one mean-value k-point, away from Γ, VASP relaxed 20 defect structures with PBEsol, and then, with r²SCAN, the best at each charge that the defect held. A relaxation stops, often at its first step in the second functional, once it is predicted to gain under 4 meV more in the first or 8 meV in the second, and that gain is counted. One that runs out of steps may have up to 50 meV left. The size correction (after Kumagai and Oba) uses a static permittivity of 24 to 124 by axis.", "Where La has a partly filled d or f shell, its levels are less sure, since r²SCAN misplaces such a shell.", "Only the nearest neighbours are listed, so longer bonds may be left out.", "The remaining notes are on the crystal's structure and ground state.", "The gap in r²SCAN is typically 20 to 30% too narrow, by our tests."], "caution": "Some of these results are doubtful; see the notes after them.", "values": {"host_band_gap_eV": 1.7, "stable_charges": [1, 0], "transition_levels": [{"charges": "+1/0", "above_valence_band_eV": 1.7, "below_conduction_band_eV": 0.0, "kind": "shallow donor"}], "formation_energy_with_fermi_level_at_valence_band_top_eV": {"+1": -1.18, "0": 0.52}, "formation_energy_with_fermi_level_in_mid_gap_eV": -0.33, "growth_for_these_energies": {"favours_the_defect": "most", "chemical_potentials_from_elements_at_0_K_eV": {"La": -1.33, "Ca": -0.53}, "in_equilibrium_with": ["the phases into which the crystal would decompose, in its place", "solid Ca₃BN₃ from the Materials Project", "solid Sr₃BN₃ (structure by analogy)", "solid LaN from our own calculations", "solid Sr₂N from the Materials Project", "solid Sr₃B₂N₄ from OQMD"]}}, "structure": {"cell": {"a": 3.716, "c": 8.379}, "sites": [["Sr", "2g", 0, 0, 0.2849], ["Ca", "1c", 0.5, 0.5, 0], ["B", "1d", 0.5, 0.5, 0.5], ["N", "1a", 0, 0, 0], ["N", "2h", 0.5, 0.5, 0.3392]], "relaxed_in": "r²SCAN", "starting_structure": "a calculated one, made by putting other elements into a structure from the Materials Project or the Crystallography Open Database and relaxing it with the learned potential PET-OMat"}, "ground_state": {"method": "r²SCAN", "program": "our DFT code", "energy_above_hull_meV_per_atom": 18, "magnetic_order": "none"}, "notes_on_the_results": {"notes": ["Aligned by the mean electrostatic potential, HSE06's valence-band top lies 0.41 eV below r²SCAN's, and its conduction-band bottom 0.04 eV above r²SCAN's, whose gap is 1.25 eV with the supercell's settings. Unless it is said below, a deep level stays put while those edges move, so its depth changes by that edge's shift.", "The level (+1/0) is shallow: no deeper state of its electron was found by a search that began in PBEsol, and a hydrogen-like model with a calculated band mass of 0.34 free-electron masses binds it by under 0.01 eV.", "At a charge of +1, it has 6 N at 2.57 to 2.81 Å, where Ca had 6 N at 2.63 to 2.84 Å.", "These energies put the crystal 18 meV per atom above its competing phases of other formulas, which is within the functional's error, so it is taken as level with them, which narrows the chemical potentials' range or fixes them.", "With the Fermi level at the valence-band top, the formation energy is 2.95 eV at a charge of −1, 5.10 eV at −2 and 7.11 eV at −3. By these runs those charges are never stable, and in a larger cell the defect may not keep them.", "N₂ is taken as no richer than at 1000 K and 1 bar, and all else is at 0 K. With the Fermi level less than 1.18 eV above the valence-band top its energy is below zero, so it would form until it had pushed the Fermi level back."], "on_the_method": {"known_error": "Twenty donors' levels were 0.15 eV from measured ones on average, but the seven deeper than 0.1 eV were 0.4 off and the worst 1.4; formation energies were 0.5 eV off for Schottky and Frenkel pairs, nearly all in halides, and a like calculation of neutral oxygen vacancies was 0.8 eV off."}}, "run_times": {"this_property": ["Our DFT code, r²SCAN single point (7 atoms, 72 k-points): 5 s on 4 vCPUs (AMD EPYC).", "Our DFT code, HSE06 single point with band energies (7 atoms, 128 k-points, bands at 1 k-point): 24 s on 16 vCPUs (AMD EPYC).", "Our DFT code, r²SCAN single point with band energies (7 atoms, 216 k-points, bands at 4 k-points): 5 s on 4 vCPUs (AMD EPYC).", "Our DFT code, r²SCAN DFPT Γ-point phonons, permittivity and Born charges with their ground state (7 atoms, 196 k-points, further k-points of its own for the field's response): 16 s on 16 vCPUs (AMD EPYC).", "Our DFT code, r²SCAN DFPT Γ-point phonons with their ground state (7 atoms, 768 k-points): 27 s on 16 vCPUs (AMD EPYC).", "pydefect, finite-size charge corrections, 26 runs: 2 to 4 s each on 4 vCPUs, summing to 69 s.", "Its runs, timed or not, include those on the perfect crystal, and any on an element, but not those behind its hull of competing phases."]}}